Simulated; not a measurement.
{"formula": "CaC6", "space_group": "R-3m", "property": "relaxed structure and formation energy", "method": {"name": "r²SCAN", "program": "dft", "known_error": "On alloys and other crystals with few anions or none in our tests, it missed measured formation enthalpies by 0.05 eV per atom and volumes by 1.5% on average. Its competing phases and elements may have used any of our builds. Put on one zero, their energies agreed within 0.13 meV per atom in nine of ten, but about one magnetic run in fifty ended in another state."}, "notes": ["A learned potential took the relaxation's first steps, and DFT finished it. No distortion of lower symmetry was looked for, except any that an order of spins or orbitals brings, so the crystal may be unstable against one.", "The hull is built from a list of measured and predicted phases of these elements, in the same method. Most of those were relaxed by a learned potential and then loosely by DFT, which in a few left the potential's cell as it was.", "The states at the Fermi level are averaged over about 0.1 eV.", "The formation energy is relative to fcc Ca and graphite."], "structure": {"cell": {"a": 4.329, "c": 13.371}, "sites": [["Ca", "3a", 0, 0, 0], ["C", "18g", 0.3332, 0, 0.5]], "relaxed_in": "r²SCAN", "before_relaxation": {"source": "a calculated one from the Materials Cloud three-dimensional crystals database, as copied in the data set Massive Atomic Diversity", "space_group": "R-3m", "cell": {"a": 4.328, "c": 13.252}, "sites": [["Ca", "3a", 0, 0, 0], ["C", "18g", 0.3333, 0, 0.5]]}}, "values": {"formation_energy_eV_per_atom": -0.063, "energy_above_hull_meV_per_atom": 37, "cohesive_energy_eV_per_atom": 6.89, "band_gap_eV": 0.0, "states_at_fermi_level_per_eV_per_atom": 0.2, "unenhanced_sommerfeld_coefficient_mJ_per_K2_per_mol_of_atoms": 0.47, "density_g_per_cm3": 2.57, "volume_Å3_per_atom": 10.34, "magnetic_order": "none", "dimensions_of_bonding": 3, "is_polar": false, "nearest_neighbours_Å": {"C–C": 1.44, "Ca–C": 2.66}, "neighbours": {"Ca": "12 C at 2.66 Å", "C": "3 C at 1.44 Å and 2 Ca at 2.66 Å"}, "lowest_mixture_of_other_formulas": [{"formula": "C", "share_of_atoms": 0.643}, {"formula": "Ca2C3", "space_group": "C2/m", "share_of_atoms": 0.357, "formation_energy_eV_per_atom": -0.28, "structure_is_from": "our own calculations"}], "energy_above_that_mixture_meV_per_atom": 37}, "measured": ["Measured: band gap 0 eV (a metal, no gap)."], "notes_on_the_results": {"notes": ["Through its 12 C, Ca shares edges with 6 Ca.", "Another structure of this formula, one built by analogy with a form of EuC₆, in space group P6_3/mmc, is level with the crystal, and has nearly the same volume.", "No moments survive from a start with parallel spins."]}, "run_times": {"relaxation_and_ground_state": ["r²SCAN single point, 4 runs (7 atoms): from 5 s (162 k-points, spin-polarised) to 8 s (1,600 k-points) on 4 vCPUs (AMD EPYC), summing to 23 s.", "r²SCAN relaxation (7 atoms, 675 k-points, 6 steps): 8 s on 4 vCPUs (AMD EPYC).", "r²SCAN single point with band energies (7 atoms, 675 k-points, bands at 292 k-points): 9 s on 4 vCPUs (AMD EPYC).", "Together these used 2.7 vCPU-minutes."]}}